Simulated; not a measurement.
{"material": "Im-3m Nb(110) on Fm-3m NiSi₂(110)", "family": "joints between two conductors", "design": {"substrate": "NiSi2", "film": "Nb", "fit": 1}, "method": "One abrupt interface between two stoichiometric slabs in vacuum, at 0 K, with the film strained to the substrate. Indices are on the axes of each space group's standard setting. Each crystal was relaxed beforehand in r²SCAN+rVV10 in VASP. The learned potential PET-MAD ranked its faces and endings, and with D3 chose the arrangement, and but for magnetic metals and some other magnets set the film's thinning and inner displacements and each slab's far face, which DFT holds as they are. r²SCAN+rVV10 in our DFT code (PAW, 480 eV, dipole correction) relaxed up to 6 Å on each side of the interface, and the same atoms of each slab alone, for up to three pairs of endings. The values are those of the pair with the highest work of separation less the cost of its two cuts, which is the potential's less what the bare slabs gain in DFT.", "check_against_measurements": {"summary": "The works were compared with published values for 30 pairs. The 6 pairs of solid elements, whose values rest on estimated surface energies, were 0.27 J/m² off (root mean square), but the 24 of a metal on a carbide, nitride or boride, mostly measured as liquid drops and then raised by 28% (the median by which the solid metals' calculated surface energies exceed their liquids' measured surface tensions), were 1.3 J/m² too high on average, and their differences hardly beat predicting none (1.15 against 1.26 J/m²). The work functions of 41 faces, nearly all of elements, were 0.31 eV off, and 0.11 eV too low on average. Works between other compounds, and the distance, are unchecked. About a fifth of the library was added after this comparison: most of its magnets, ordered alloys and semimetals, every crystal of over 24 atoms, and those with Pr, Nd or a noble gas.", "properties": {"work of separation": {"bar": "missed, with an error in a change of 1.18 J/m², against a bar of 0.45 and 1.44 for predicting no change", "least_change_taken_as_resolved": "1.45 J/m²"}, "contact potential": {"bar": "missed, with an error in a change of 0.41 eV, against a bar of 0.30 and 0.82 for predicting no change", "least_change_taken_as_resolved": "0.45 eV"}}}, "warnings": ["Nothing tests how far the two crystals would react in time, or whether this interface could be grown. Other faces, endings or oxygen contents can give very different values."], "substrate": {"formula": "NiSi2", "space_group": "Fm-3m", "lattice_lengths_A": [5.375, 5.375, 5.375], "face": "(110)", "cells_in_the_ending": 1, "outer_planes_before_relaxing": "NiSi₂, NiSi₂ at 1.9 Å", "on_the_relaxed_bare_face": "each element's outermost atom lies at a depth of 0.0 Å for Si and 0.1 Å for Ni", "bare_work_function_eV": 4.72}, "film": {"formula": "Nb", "space_group": "Im-3m", "lattice_lengths_A": [3.294, 3.294, 3.294], "face": "(110)", "cells_in_the_ending": 1, "outer_planes_before_relaxing": "Nb, Nb at 2.3 Å", "note": "The lattice lengths are the unstrained crystal's, and the bare levels the strained film's.", "bare_work_function_eV": 4.69}, "fit": "8 cells of Nb(110) on 3 of NiSi₂(110), with [001] along [1-1-2], in 61.3 Å² and 103 atoms; the film is strained by −0.1% and −0.1% in the plane and +0.3% along its normal", "values": {"work_of_separation_J_per_m2": 4.02, "shortest_distance_across_A": 2.52, "contact_potential_eV": -0.03}, "standard_errors": {}, "definitions": {"work_of_separation_J_per_m2": "The energy to part the interface into two relaxed slabs, with the film still strained.", "shortest_distance_across_A": "The shortest distance between an atom of the substrate and one of the film.", "contact_potential_eV": "The film's work function less the substrate's, on the bare faces that join."}, "search": ["the learned potential PET-MAD, with D3's dispersion, relaxed 32 placings, and has a work of separation of 4.02 J/m² for this one", "NiSi₂ ends, before relaxing and in one cell of its face, in NiSi₂, NiSi₂ at 1.9 Å"], "other_endings": [], "bonding": "shortest distance across 2.52 Å (Nb–Ni, the film's atom first); contacts within 1.17 times their covalent radii and 0.7 Å of both atoms' shortest: Nb–Ni 9.8 per nm² at 2.52–3.21 Å, Nb–Si 26.1 per nm² at 2.62–2.88 Å", "structure": {"cell_A": [[3.8, 5.375, 0.0], [-7.601, 5.375, 0.0], [0.0, 0.0, 36.0]], "symbols": "Ni Si Si Ni Si Si Ni Si Si Ni Si Si Ni Si Si Ni Si Si Ni Si Si Ni Si Si Ni Si Si Ni Si Si Ni Si Si Ni Si Si Ni Si Si Ni Si Si Ni Si Si Ni Si Si Ni Si Si Ni Si Si Ni Si Si Ni Si Si Ni Si Si Nb Nb Nb Nb Nb Nb Nb Nb Nb Nb Nb Nb Nb Nb Nb Nb Nb Nb Nb Nb Nb Nb Nb Nb Nb Nb Nb Nb Nb Nb Nb Nb Nb Nb Nb Nb Nb Nb Nb Nb", "substrate_atoms": 63, "positions_from_the_learned_potential_A": [[-3.8, 5.38, 6.66], [-1.9, 6.8, 6.55], [-1.9, 9.33, 6.55], [-1.9, 8.06, 8.6], [-3.8, 9.4, 8.44], [-3.8, 6.73, 8.45], [-3.8, 5.38, 10.39], [-1.9, 6.7, 10.4], [-5.7, 4.05, 10.4], [-1.9, 8.06, 12.27], [-3.8, 9.41, 12.27], [-3.8, 6.72, 12.27], [-3.8, 5.35, 14.14], [-1.9, 6.71, 14.18], [-1.9, 9.39, 14.19], [-1.9, 8.01, 16.08], [-3.79, 9.4, 16.06], [-3.82, 6.71, 16.02], [-3.92, 5.44, 17.83], [-1.91, 6.69, 18.17], [-1.94, 9.29, 18.03], [-7.6, 5.38, 6.66], [-5.7, 6.8, 6.55], [1.9, 3.95, 6.55], [1.9, 2.69, 8.6], [0.0, 4.03, 8.44], [0.0, 1.35, 8.45], [-0.0, 0.0, 10.39], [-5.7, 6.7, 10.4], [1.9, 4.05, 10.4], [1.9, 2.69, 12.27], [0.0, 4.03, 12.27], [0.0, 1.34, 12.27], [-3.8, 10.75, 14.15], [-5.69, 6.7, 14.14], [1.9, 4.05, 14.14], [-5.7, 8.06, 15.96], [0.02, 4.02, 16.01], [-0.01, 1.36, 16.06], [-0.0, 0.01, 17.87], [-5.72, 6.82, 17.96], [1.93, 3.93, 17.96], [0.0, 5.38, 6.66], [-1.9, 1.43, 6.55], [-1.9, 3.95, 6.55], [-1.9, 2.69, 8.6], [-3.8, 4.03, 8.44], [0.0, 6.73, 8.45], [-0.0, 5.38, 10.39], [1.9, 6.7, 10.4], [-1.9, 4.05, 10.4], [-1.9, 2.69, 12.27], [-3.8, 4.03, 12.27], [0.0, 6.72, 12.27], [0.0, 5.39, 14.14], [-1.9, 1.36, 14.19], [-1.9, 4.04, 14.18], [-1.9, 2.73, 16.08], [-3.82, 4.03, 16.09], [0.02, 6.7, 16.09], [0.12, 5.28, 17.83], [-1.88, 1.45, 18.04], [-1.88, 4.05, 18.17], [-0.46, 5.38, 29.45], [0.49, 6.73, 27.22], [-0.46, 5.39, 24.87], [0.51, 6.7, 22.62], [-0.53, 5.39, 20.27], [-4.26, 8.07, 29.45], [-3.31, 9.42, 27.22], [-4.26, 8.07, 24.87], [-3.35, 9.43, 22.49], [-4.25, 8.08, 19.99], [-1.41, 8.07, 29.45], [-4.26, 4.04, 27.22], [-1.41, 8.07, 24.87], [-4.27, 4.07, 22.62], [-1.41, 8.09, 20.34], [-2.36, 2.7, 29.45], [-1.41, 4.04, 27.22], [-2.36, 2.7, 24.87], [-1.39, 4.03, 22.58], [-2.36, 2.68, 20.35], [2.39, 5.38, 29.45], [-0.46, 1.35, 27.22], [2.39, 5.39, 24.87], [-0.43, 1.34, 22.49], [2.32, 5.35, 20.18], [-6.16, 5.38, 29.45], [-5.21, 6.73, 27.22], [-6.16, 5.39, 24.87], [-5.22, 6.77, 22.48], [-6.1, 5.4, 20.17], [-3.31, 5.38, 29.45], [-2.36, 6.73, 27.22], [-3.31, 5.39, 24.87], [-2.38, 6.75, 22.57], [-3.24, 5.39, 20.28], [0.49, 2.7, 29.45], [1.44, 4.04, 27.22], [0.49, 2.7, 24.87], [1.44, 4.0, 22.47], [0.47, 2.68, 19.98]], "relaxed_positions_A": [[-3.8, 5.38, 6.66], [-1.9, 6.8, 6.55], [-1.9, 9.33, 6.55], [-1.9, 8.06, 8.6], [-3.8, 9.4, 8.44], [-3.8, 6.73, 8.45], [-3.8, 5.38, 10.39], [-1.9, 6.7, 10.4], [-5.7, 4.05, 10.4], [-1.9, 8.06, 12.27], [-3.8, 9.41, 12.27], [-3.8, 6.72, 12.27], [-3.81, 5.36, 14.14], [-1.91, 6.71, 14.18], [-1.9, 9.38, 14.2], [-1.91, 8.0, 16.08], [-3.79, 9.4, 16.09], [-3.82, 6.7, 16.05], [-3.92, 5.41, 17.88], [-1.94, 6.68, 18.18], [-1.95, 9.29, 18.03], [-7.6, 5.38, 6.66], [-5.7, 6.8, 6.55], [1.9, 3.95, 6.55], [1.9, 2.69, 8.6], [0.0, 4.03, 8.44], [0.0, 1.35, 8.45], [-0.0, 0.0, 10.39], [-5.7, 6.7, 10.4], [1.9, 4.05, 10.4], [1.9, 2.69, 12.27], [0.0, 4.03, 12.27], [0.0, 1.34, 12.27], [-3.8, 10.75, 14.16], [-5.7, 6.71, 14.16], [1.9, 4.04, 14.16], [-5.7, 8.06, 16.01], [0.02, 4.05, 16.05], [-0.01, 1.36, 16.09], [-0.0, 0.0, 17.9], [-5.74, 6.81, 18.0], [1.94, 3.94, 18.0], [0.0, 5.38, 6.66], [-1.9, 1.43, 6.55], [-1.9, 3.95, 6.55], [-1.9, 2.69, 8.6], [-3.8, 4.03, 8.44], [0.0, 6.73, 8.45], [-0.0, 5.38, 10.39], [1.9, 6.7, 10.4], [-1.9, 4.05, 10.4], [-1.9, 2.69, 12.27], [-3.8, 4.03, 12.27], [0.0, 6.72, 12.27], [0.01, 5.39, 14.14], [-1.9, 1.37, 14.2], [-1.9, 4.04, 14.19], [-1.89, 2.75, 16.08], [-3.84, 4.03, 16.1], [0.04, 6.72, 16.1], [0.12, 5.33, 17.87], [-1.86, 1.47, 18.04], [-1.86, 4.07, 18.19], [-0.46, 5.38, 29.47], [0.49, 6.72, 27.24], [-0.46, 5.38, 24.89], [0.5, 6.7, 22.63], [-0.52, 5.36, 20.31], [-4.26, 8.07, 29.47], [-3.31, 9.41, 27.24], [-4.26, 8.07, 24.89], [-3.34, 9.43, 22.53], [-4.23, 8.08, 20.03], [-1.41, 8.07, 29.47], [-4.26, 4.04, 27.24], [-1.41, 8.07, 24.89], [-4.27, 4.06, 22.63], [-1.37, 8.08, 20.33], [-2.36, 2.69, 29.47], [-1.41, 4.04, 27.24], [-2.36, 2.69, 24.89], [-1.4, 4.02, 22.6], [-2.4, 2.68, 20.35], [2.39, 5.38, 29.47], [-0.46, 1.35, 27.24], [2.39, 5.38, 24.89], [-0.44, 1.33, 22.53], [2.32, 5.36, 20.21], [-6.16, 5.38, 29.47], [-5.21, 6.72, 27.24], [-6.16, 5.38, 24.89], [-5.22, 6.76, 22.53], [-6.1, 5.4, 20.2], [-3.31, 5.38, 29.47], [-2.36, 6.72, 27.24], [-3.31, 5.38, 24.89], [-2.38, 6.75, 22.59], [-3.25, 5.41, 20.31], [0.49, 2.69, 29.47], [1.44, 4.04, 27.24], [0.49, 2.69, 24.89], [1.45, 4.0, 22.53], [0.45, 2.68, 20.03]], "largest_force_eV_per_A": 0.076}, "run_times": ["structure search with the learned potential PET-MAD and D3 (103 atoms): 130 s on 16 vCPUs (AMD EPYC).", "r²SCAN+rVV10 relaxation of a slab in our DFT code, 3 runs (40 to 103 atoms): 14 to 204 s each on 16 vCPUs (AMD EPYC).", "r²SCAN+rVV10 single point of a slab in our DFT code, 3 runs (40 to 103 atoms): 16 to 305 s each on 16 vCPUs (AMD EPYC, Intel Xeon)."]}